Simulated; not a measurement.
{"material": "I4₁/amd Sn(100) on P6/mmm YGa₂(10-11)", "family": "joints between two conductors", "design": {"substrate": "YGa2", "film": "Sn", "fit": 1}, "method": "One abrupt interface between two stoichiometric slabs in vacuum, at 0 K, with the film strained to the substrate. Indices are on the axes of each space group's standard setting. Each crystal was relaxed beforehand in r²SCAN+rVV10 in VASP. The learned potential PET-MAD ranked its faces and endings, and with D3 chose the arrangement, and but for magnetic metals and some other magnets set the film's thinning and inner displacements and each slab's far face, which DFT holds as they are. r²SCAN+rVV10 in our DFT code (PAW, 480 eV, dipole correction) relaxed up to 6 Å on each side of the interface, and the same atoms of each slab alone, for up to three pairs of endings. The values are those of the pair with the highest work of separation less the cost of its two cuts, which is the potential's less what the bare slabs gain in DFT.", "check_against_measurements": {"summary": "The works were compared with published values for 30 pairs. The 6 pairs of solid elements, whose values rest on estimated surface energies, were 0.27 J/m² off (root mean square), but the 24 of a metal on a carbide, nitride or boride, mostly measured as liquid drops and then raised by 28% (the median by which the solid metals' calculated surface energies exceed their liquids' measured surface tensions), were 1.3 J/m² too high on average, and their differences hardly beat predicting none (1.15 against 1.26 J/m²). The work functions of 41 faces, nearly all of elements, were 0.31 eV off, and 0.11 eV too low on average. Works between other compounds, and the distance, are unchecked. About a fifth of the library was added after this comparison: most of its magnets, ordered alloys and semimetals, every crystal of over 24 atoms, and those with Pr, Nd or a noble gas.", "properties": {"work of separation": {"bar": "missed, with an error in a change of 1.18 J/m², against a bar of 0.45 and 1.44 for predicting no change", "least_change_taken_as_resolved": "1.45 J/m²"}, "contact potential": {"bar": "missed, with an error in a change of 0.41 eV, against a bar of 0.30 and 0.82 for predicting no change", "least_change_taken_as_resolved": "0.45 eV"}}}, "warnings": ["Nothing tests how far the two crystals would react in time, or whether this interface could be grown. Other faces, endings or oxygen contents can give very different values."], "substrate": {"formula": "YGa2", "space_group": "P6/mmm", "lattice_lengths_A": [4.164, 4.164, 4.111], "face": "(10-11)", "cells_in_the_ending": 1, "outer_planes_before_relaxing": "Ga, Y at 0.5 Å, Ga at 0.9 Å, Ga at 2.7 Å", "on_the_relaxed_bare_face": "each element's outermost atom lies at a depth of 0.0 Å for Ga and 0.4 Å for Y", "bare_work_function_eV": 4.17}, "film": {"formula": "Sn", "space_group": "I4_1/amd", "lattice_lengths_A": [5.836, 5.836, 3.185], "face": "(100)", "cells_in_the_ending": 1, "outer_planes_before_relaxing": "Sn₂, Sn₂ at 2.9 Å", "note": "The lattice lengths are the unstrained crystal's, and the bare levels the strained film's.", "bare_work_function_eV": 4.06}, "fit": "5 cells of Sn(100) on 4 of YGa₂(10-11), with [010] along [11-2-3], in 91.1 Å² and 100 atoms; the film is strained by +0.3% and −2.3% in the plane and +0.5% along its normal", "values": {"work_of_separation_J_per_m2": 1.38, "shortest_distance_across_A": 2.73, "contact_potential_eV": -0.12}, "standard_errors": {}, "definitions": {"work_of_separation_J_per_m2": "The energy to part the interface into two relaxed slabs, with the film still strained.", "shortest_distance_across_A": "The shortest distance between an atom of the substrate and one of the film.", "contact_potential_eV": "The film's work function less the substrate's, on the bare faces that join."}, "search": ["the learned potential PET-MAD, with D3's dispersion, relaxed 32 placings, and has a work of separation of 1.47 J/m² for this one", "YGa₂ ends, before relaxing and in one cell of its face, in Ga, Y at 0.5 Å, Ga at 0.9 Å, Ga at 2.7 Å", "Sn ends, before relaxing and in one cell of its face, in Sn₂, Sn₂ at 2.9 Å"], "other_endings": [], "bonding": "shortest distance across 2.73 Å (Sn–Ga, the film's atom first); contacts within 1.17 times their covalent radii and 0.7 Å of both atoms' shortest: Sn–Ga 6.6 per nm² at 2.73–3.03 Å, Sn–Y 11.0 per nm² at 3.15–3.48 Å", "structure": {"cell_A": [[-2.082, 5.468, 0.0], [-14.573, -5.468, 0.0], [0.0, 0.0, 35.84]], "symbols": "Ga Y Ga Ga Y Ga Ga Y Ga Ga Y Ga Ga Y Ga Ga Y Ga Ga Y Ga Ga Y Ga Ga Y Ga Ga Y Ga Ga Y Ga Ga Y Ga Ga Y Ga Ga Y Ga Ga Y Ga Ga Y Ga Ga Y Ga Ga Y Ga Ga Y Ga Ga Y Ga Sn Sn Sn Sn Sn Sn Sn Sn Sn Sn Sn Sn Sn Sn Sn Sn Sn Sn Sn Sn Sn Sn Sn Sn Sn Sn Sn Sn Sn Sn Sn Sn Sn Sn Sn Sn Sn Sn Sn Sn", "substrate_atoms": 60, "positions_from_the_learned_potential_A": [[-8.34, -2.13, 6.61], [-8.34, 1.32, 7.01], [-6.26, -0.99, 7.26], [-10.41, 0.6, 9.2], [-8.33, -1.66, 9.7], [-8.33, 1.44, 10.12], [-8.33, 3.05, 11.91], [-10.41, 0.71, 12.36], [-8.33, -1.63, 12.82], [-8.33, -0.09, 14.68], [-8.33, 3.12, 15.07], [-10.41, 0.91, 15.43], [-10.44, 2.3, 17.46], [-12.51, 0.03, 17.71], [-6.26, -2.07, 18.09], [-6.26, 3.34, 6.61], [-4.17, 1.32, 7.01], [-4.17, 4.48, 7.26], [-6.25, 0.6, 9.2], [-6.25, 3.81, 9.7], [-4.17, 1.44, 10.12], [-4.16, 3.05, 11.91], [-6.25, 0.71, 12.36], [-6.25, 3.84, 12.82], [-4.16, -0.07, 14.66], [-4.15, 3.12, 15.08], [-6.25, 0.91, 15.41], [-6.21, 2.37, 17.36], [-8.29, 0.13, 17.76], [-4.13, 3.49, 18.14], [-2.09, 3.34, 6.61], [-14.58, -4.15, 7.01], [-14.58, -0.99, 7.26], [-2.09, 0.6, 9.2], [-2.08, 3.81, 9.7], [-14.58, -4.03, 10.12], [-14.57, -2.42, 11.91], [-2.08, 0.71, 12.36], [-2.08, 3.84, 12.82], [-2.08, 5.38, 14.68], [-14.56, -2.36, 15.1], [-2.08, 0.89, 15.46], [-2.07, 2.28, 17.49], [-4.19, 0.04, 17.73], [-14.54, -2.08, 18.15], [-12.5, -2.13, 6.61], [-12.5, 1.32, 7.01], [-10.42, -0.99, 7.26], [-14.58, 0.6, 9.2], [-12.49, -1.66, 9.7], [-12.5, 1.44, 10.12], [-10.41, -2.42, 11.91], [-14.57, 0.71, 12.36], [-12.49, -1.63, 12.82], [-12.48, -0.09, 14.66], [-10.41, -2.35, 15.09], [-12.48, -4.57, 15.4], [-12.45, -3.16, 17.41], [-14.49, -5.4, 17.74], [-10.39, -1.93, 18.11], [-6.25, 3.31, 29.21], [-2.69, 1.52, 29.23], [-3.68, 1.15, 26.4], [-5.19, 3.7, 26.4], [-6.12, 3.36, 23.55], [-2.82, 1.49, 23.5], [-3.47, 1.39, 20.52], [-5.49, 3.71, 20.61], [-9.17, 2.22, 29.21], [-5.61, 0.43, 29.23], [-6.6, 0.06, 26.4], [-8.11, 2.61, 26.4], [-9.03, 2.22, 23.5], [-5.72, 0.37, 23.38], [-6.25, -0.12, 20.32], [-8.2, 2.22, 20.61], [-12.08, 1.12, 29.21], [-8.52, -0.67, 29.23], [-9.51, -1.04, 26.4], [-11.02, 1.52, 26.4], [-11.94, 1.23, 23.41], [-8.57, -0.73, 23.54], [-9.22, -1.03, 20.64], [-11.2, 1.43, 20.34], [-15.0, 0.03, 29.21], [-11.43, -1.76, 29.23], [-12.43, -2.13, 26.4], [-13.94, 0.42, 26.4], [-14.8, 0.08, 23.28], [-11.54, -1.73, 23.48], [-12.27, -1.81, 20.53], [-14.3, 0.65, 20.24], [-3.34, 4.4, 29.21], [-14.35, -2.85, 29.23], [-15.34, -3.22, 26.4], [-2.28, 4.8, 26.4], [-3.22, 4.48, 23.53], [-14.43, -2.91, 23.47], [-15.13, -3.27, 20.54], [-2.47, 4.59, 20.69]], "relaxed_positions_A": [[-8.34, -2.13, 6.61], [-8.34, 1.32, 7.01], [-6.26, -0.99, 7.26], [-10.41, 0.6, 9.2], [-8.33, -1.66, 9.7], [-8.33, 1.44, 10.12], [-8.33, 3.05, 11.91], [-10.41, 0.71, 12.36], [-8.33, -1.63, 12.82], [-8.33, -0.01, 14.61], [-8.3, 3.11, 15.08], [-10.41, 0.76, 15.54], [-10.43, 2.43, 17.28], [-12.5, 0.0, 17.74], [-6.25, -2.11, 18.14], [-6.26, 3.34, 6.61], [-4.17, 1.32, 7.01], [-4.17, 4.48, 7.26], [-6.25, 0.6, 9.2], [-6.25, 3.81, 9.7], [-4.17, 1.44, 10.12], [-4.16, 3.05, 11.91], [-6.25, 0.71, 12.36], [-6.25, 3.84, 12.82], [-4.16, -0.0, 14.6], [-4.16, 3.1, 15.08], [-6.24, 0.75, 15.55], [-6.21, 2.42, 17.3], [-8.33, 0.13, 17.8], [-4.11, 3.39, 18.24], [-2.09, 3.34, 6.61], [-14.58, -4.15, 7.01], [-14.58, -0.99, 7.26], [-2.09, 0.6, 9.2], [-2.08, 3.81, 9.7], [-14.58, -4.03, 10.12], [-14.57, -2.42, 11.91], [-2.08, 0.71, 12.36], [-2.08, 3.84, 12.82], [-2.08, 5.45, 14.61], [-14.55, -2.36, 15.1], [-2.08, 0.73, 15.57], [-2.07, 2.41, 17.29], [-4.17, 0.02, 17.78], [-14.55, -2.13, 18.22], [-12.5, -2.13, 6.61], [-12.5, 1.32, 7.01], [-10.42, -0.99, 7.26], [-14.58, 0.6, 9.2], [-12.49, -1.66, 9.7], [-12.5, 1.44, 10.12], [-10.41, -2.42, 11.91], [-14.57, 0.71, 12.36], [-12.49, -1.63, 12.82], [-12.48, 0.0, 14.58], [-10.43, -2.36, 15.09], [-12.48, -4.73, 15.52], [-12.46, -3.08, 17.3], [-14.49, -5.39, 17.77], [-10.39, -2.05, 18.21], [-6.3, 3.2, 29.19], [-2.74, 1.41, 29.21], [-3.73, 1.04, 26.38], [-5.24, 3.6, 26.38], [-6.2, 3.24, 23.57], [-2.86, 1.43, 23.49], [-3.51, 1.35, 20.58], [-5.5, 3.72, 20.68], [-9.21, 2.11, 29.19], [-5.65, 0.32, 29.21], [-6.64, -0.05, 26.38], [-8.15, 2.5, 26.38], [-9.1, 2.11, 23.5], [-5.74, 0.26, 23.3], [-6.32, -0.04, 20.3], [-8.27, 2.29, 20.64], [-12.13, 1.01, 29.19], [-8.57, -0.77, 29.21], [-9.56, -1.15, 26.38], [-11.07, 1.41, 26.38], [-12.0, 1.13, 23.3], [-8.57, -0.8, 23.54], [-9.26, -1.07, 20.68], [-11.17, 1.39, 20.33], [-15.04, -0.08, 29.19], [-11.48, -1.87, 29.21], [-12.47, -2.24, 26.38], [-13.98, 0.32, 26.38], [-14.83, -0.09, 23.25], [-11.55, -1.82, 23.5], [-12.29, -1.95, 20.56], [-14.26, 0.52, 20.31], [-3.38, 4.29, 29.19], [-14.39, -2.96, 29.21], [-15.39, -3.33, 26.38], [-2.32, 4.69, 26.38], [-3.3, 4.4, 23.51], [-14.42, -3.07, 23.44], [-15.16, -3.41, 20.57], [-2.43, 4.46, 20.7]], "largest_force_eV_per_A": 0.028}, "run_times": ["structure search with the learned potential PET-MAD and D3 (100 atoms): 93 s on 16 vCPUs (Intel Xeon).", "r²SCAN+rVV10 relaxation of a slab in our DFT code, 3 runs (40 to 100 atoms): 87 to 511 s each on 16 vCPUs (AMD EPYC, Intel Xeon).", "r²SCAN+rVV10 single point of a slab in our DFT code, 3 runs (40 to 100 atoms): 16 to 159 s each on 16 vCPUs (AMD EPYC)."]}